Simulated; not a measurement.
{"title": "PF₃ breaking its P–F bond, on bare α-Al₂O₃(1-102)", "sort": "an etchant's dissociation", "process": "chemical etching, by neutral molecules or atoms in a vacuum, with no ions, light or solvent", "equation": "the surface + PF₃(g) → F (on 1 Al) + PF₂ (on 2 Al and 1 O)", "notation": "A star marks an atom that is bound to the rest of the solid, a dot a dangling bond, and (g) one molecule or atom in the gas.", "surface": "bare α-Al₂O₃(1-102).", "molecules": ["PF₃, phosphorus trifluoride"], "series": [{"series": "A molecule breaks one of its bonds on a bare surface (the surface: bare α-Al₂O₃(1-102))", "what_changes": "the etchant", "here": "PF₃"}, {"series": "A molecule breaks one of its bonds on a bare surface (the etchant: PF₃)", "what_changes": "the surface and its site", "here": "bare α-Al₂O₃(1-102)"}], "method": {"slab": "The slab was cut from the bulk crystal, with 3 layers of five planes, of which the lowest is held. Its back is bare and relaxed. For this record DFT relaxed all but the 50 held atoms of the slab's 150 (Al₆₀O₉₀), in a periodic cell of 10.80 by 11.29 Å at 87° (1.22 nm²) that is 25 Å high. The cell's sides and the held atoms' places were set beforehand, with our DFT code, another plane-wave PAW code.", "dft": "Plane-wave PAW DFT in VASP 6.6.1, with a cutoff of 500 eV, the Γ point alone, Gaussian smearing of 0.01 eV and a dipole correction. Each gas is one molecule in a box, at the same cutoff. The PAW datasets are VASP's Al, F_GW_new, O_GW_new and P_h, whose projectors are applied in real space on slabs. Structures were converged on r²SCAN+rVV10's own forces, to 0.03 eV/Å unless a doubt says otherwise, by our optimiser, in which a learned potential only chooses the next point. Each energy is then a single point from a fresh start, with its total moment held at a whole number. Where a closed shell on a slab had orbitals that polarise easily, or a narrow gap, a start with opposed moments was tried too, and a triplet if that won, if the gap was narrow or, in r²SCAN+rVV10, if one atom had filled and empty levels close together. A molecule with a small gap was tried at other total moments. Other methods began from r²SCAN+rVV10's moments, and on a slab kept an open shell's total. The lowest state is given, and that search can miss a lower one. The values in HSE06-D3(BJ), rev-vdW-DF2 and RPBE are such single points on r²SCAN+rVV10's structures, and not those methods' own minima or saddles. RPBE has no dispersion term, so can put a state that dispersion binds, as it does a large adsorbed molecule, far too high. Short launches in RPBE start each run, seed its spins, and print the charges of r²SCAN+rVV10's orbitals, which they then hold still. Their energies and forces, of which VASP can warn, aren't used. HSE06's exact exchange is on VASP's coarser grid (PRECFOCK = Fast), which by an estimate puts about 1% of such cases off by 0.02 to 0.05 eV, or over 10% of a small value.", "search": "Paths were searched with the potential PET-MAD (PET-MAD-S 1.6, learned from r²SCAN without spin), with D3(BJ) added. From 3 choices of reacting atoms it relaxed 112 poses with the bonds half made, tried to climb from 17 of them to saddles, and drove the bonds from 10 other starts, and found 23 paths, repeats included. 5 of the lowest paths were then tried in DFT. The record gives one that runs downhill from the gas if there is one, and otherwise the lowest, preferring those without side reactions. Each saddle has a negative curvature in DFT, and was followed down on both sides. A lower path, or another reaction altogether, may exist. Any barrier between the gas and the path's start wasn't searched for in DFT. Beside those counts, a second search from 38 new starts, with another learned potential, offered DFT two further paths. The lowest product was sought from poses of the whole gas, and then by 194 relaxations in another learned potential, with the fragments set down at random sites or as in like cases' products. DFT relaxed 3 of the forms that those searches gave. The times that are listed leave out those searches' runs on the potentials.", "zero_point_terms": "They are harmonic, from the vibrations of 12 atoms at and around the reacting bonds, with all the others held. DFT's are from central differences of 0.03 Å, which soften the turning of an X–H, so that a free H₂'s or HF's reads up to about 200i cm⁻¹. "}, "known_errors": ["This sort of step hasn't been checked against measurements. Where 17 saddles from the same search were set against experiments, mostly for small molecules on silicon and metals, r²SCAN+rVV10's energy from the gas was off by 0.38 eV on average (70% of their mean size), and too low in 16. These checks, and any counts of repeated searches, are from calculations in our DFT code, another code. The quickest 26 of 28 steps that were searched afresh in both codes had the same sort of outcome, though in one a search found only a part of the path. Their r²SCAN+rVV10 barriers and other energies differed by a mean 0.018 eV (under 2%), and by at most 0.05 eV but for two reaction energies (0.13 and 0.28 eV), whose searches probably found different products. The other 2 weren't compared.", "In a random 44 steps with a whole barrier, a harder search from another seed moved that by a mean 0.04 eV (3%), and lowered no highest saddle by over 0.05 eV, but in two it found only a barrier 0.3 or 0.5 eV (5 or 48%) higher. Of eight with a partial or stray path, it lowered one by 1.05 eV (75% of those barriers' mean). Of 11 with no barrier, it gave a saddle in one. ", "Energies are electronic ones, extrapolated to no smearing, with no zero-point, thermal or entropy terms and no spin–orbit coupling. They hold for this slab and coverage, and the slab's size wasn't varied for this case.", "The usual search tries only some starts, at nearby pairs of sites, so for a dissociation it can miss a much easier route, such as an attack from another side or by a farther atom."], "doubts": ["Some of these results are doubtful; see the notes after them."], "reacting_bonds": {"mechanism_searched": "One P–F bond parts. The halves were drawn towards open atoms of the surface, but are free to end anywhere, or to part further.", "site_and_mechanism": "with F drawn to Al and P to O", "bonds_to_break": ["F152–P151"], "pairs_that_the_search_drew_together": ["Al131–F152", "O141–P151"]}, "outcome": "One saddle was found on the path.", "values": [{"quantity": "barrier, for a later part of the step", "definition": "The energy of the saddle less that of the path's start.", "eV": {"r²SCAN+rVV10": 0.01, "HSE06-D3(BJ)": 0.01, "rev-vdW-DF2": 0.0, "RPBE": -0.01}, "agreement": "The slab's 3 methods with dispersion span 0.01 eV.", "zero_point_term_to_add_eV": {"r²SCAN+rVV10": 0.0}}, {"quantity": "saddle's energy from the gas, for a later part of the step", "definition": "The energy of the saddle less that of the reactants apart. It's negative where the saddle lies below the gas's level.", "eV": {"r²SCAN+rVV10": -1.96, "HSE06-D3(BJ)": -1.89, "rev-vdW-DF2": -1.8, "RPBE": -0.94}, "agreement": "The slab's 3 methods with dispersion agree on the sign, and span 0.16 eV, or 8% of r²SCAN+rVV10's value. RPBE, without dispersion, has the same sign as r²SCAN+rVV10.", "zero_point_term_to_add_eV": {"r²SCAN+rVV10": 0.01}}, {"quantity": "reverse barrier, for a part of the step", "definition": "The energy of the saddle less that of the path's end.", "eV": {"r²SCAN+rVV10": 0.21, "HSE06-D3(BJ)": 0.16, "rev-vdW-DF2": 0.15, "RPBE": 0.05}, "agreement": "The slab's 3 methods with dispersion span 0.06 eV, or 29% of r²SCAN+rVV10's value.", "zero_point_term_to_add_eV": {"r²SCAN+rVV10": 0.0}}, {"quantity": "reaction energy", "definition": "The energy of the path's end less that of the reactants apart. It's negative where the step releases energy. The product is the minimum in which this path ends, and may not be the lowest.", "eV": {"r²SCAN+rVV10": -2.17, "HSE06-D3(BJ)": -2.05, "rev-vdW-DF2": -1.95, "RPBE": -0.99}, "agreement": "The slab's 3 methods with dispersion agree on the sign, and span 0.22 eV, or 10% of r²SCAN+rVV10's value. RPBE, without dispersion, has the same sign as r²SCAN+rVV10.", "zero_point_term_to_add_eV": {"r²SCAN+rVV10": 0.01}}], "notes": ["A separate search over sites and conformers found no product of this equation alone that lies more than 0.05 eV below this path's."], "states": {"about": "All of these are r²SCAN+rVV10's, unless a key names another method. An atom's number is its place in the cell, and a bonded neighbour is any atom within about 1.3 times the sum of the covalent radii, which at a saddle can be a mere contact. Energies count from the surface before the step, with any arriving gas far away. An imaginary wavenumber is from DFT's curvature along a direction that the optimiser's model gave, so its size is roughly a lower limit. A slab's gap and edges are those of the whole thin slab at its k-points, surface states and underside included, so they aren't the material's own. Where a molecule has no bound empty level, its LUMO is a state of its box. The dipole is the whole cell's, and is positive where its positive end is on top. Bader's charges are from VASP's smooth valence density, in basins that critic2 found, and in tests lay up to 0.23 e from those of our DFT code (about 6% of Si's, and 10% of H's). ", "in_order": [{"state": "the surface before the step", "is": "a minimum", "bonded_neighbours_Å": {"Al131": "O141 1.77, O146 1.83, O101 1.87, O121 1.89, O126 1.98", "O141": "Al131 1.77, Al136 1.83, Al111 1.93"}, "bader_charges_e": {"Al131": 2.5, "O141": -1.65}, "gap_eV": {"r²SCAN+rVV10": 4.76, "HSE06-D3(BJ)": 5.74}, "band_edges_from_the_vacuum_eV": {"r²SCAN+rVV10": {"highest_filled": -6.57, "lowest_empty": -1.81}, "HSE06-D3(BJ)": {"highest_filled": -7.38, "lowest_empty": -1.64}}, "dipole_e_Å": -0.01}, {"state": "the arriving gas", "is": "a molecule of PF₃", "lengths_Å": {"F152–P151": 1.57}, "bonded_neighbours_Å": {"P151": "F152 1.57, F153 1.57, F154 1.57", "F152": "P151 1.57"}, "bader_charges_e": {"P151": 2.4, "F152": -0.8}, "homo_lumo_gap_eV": {"r²SCAN+rVV10": 7.1, "HSE06-D3(BJ)": 8.04}}, {"state": "the adsorbed complex", "is": "a minimum off the path, the lowest that was found with the gas whole, which may lie at another site", "energy_eV": -1.05, "lengths_Å": {"F152–P151": 1.67, "F152–Al131": 1.97, "F154–Al137": 2.04}, "other_bonds_since_the_reactants": "Al137–F154 and O146–P151 formed"}, {"state": "the path's start", "is": "a minimum", "energy_eV": -1.97, "lengths_Å": {"F152–P151": 1.89, "Al131–F152": 1.85, "O141–P151": 1.61}, "bonded_neighbours_Å": {"Al131": "O146 1.82, O126 1.88, O141 1.90, O121 1.91, O101 1.97, F152 1.85", "O141": "P151 1.61, Al131 1.90, Al136 2.04, Al111 2.32", "P151": "F153 1.58, F152 1.89, F154 2.15, O141 1.61", "F152": "Al131 1.85, P151 1.89"}, "bader_charges_e": {"Al131": 2.52, "O141": -1.61, "P151": 2.27, "F152": -0.81, "sum over the atoms from the gas": -0.15}, "gap_eV": {"r²SCAN+rVV10": 4.77, "HSE06-D3(BJ)": 5.76}, "dipole_e_Å": -0.29, "other_bonds_since_the_reactants": "Al136–F154 formed"}, {"state": "the saddle", "is": "a saddle", "energy_eV": -1.96, "lengths_Å": {"F152–P151": 2.25, "Al131–F152": 1.74, "O141–P151": 1.61}, "bonded_neighbours_Å": {"Al131": "F152 1.74, O146 1.83, O126 1.89, O141 1.92, O121 1.94, O101 2.07", "O141": "P151 1.61, Al131 1.92, Al136 2.04, Al111 2.32", "P151": "F153 1.58, F154 1.85, O141 1.61", "F152": "Al131 1.74"}, "bader_charges_e": {"Al131": 2.52, "O141": -1.61, "P151": 2.29, "F152": -0.82, "sum over the atoms from the gas": -0.16}, "gap_eV": {"r²SCAN+rVV10": 4.77, "HSE06-D3(BJ)": 5.76}, "dipole_e_Å": -0.27, "other_bonds_since_the_reactants": "Al136–F154 formed"}, {"state": "the path's end", "is": "a minimum", "energy_eV": -2.17, "lengths_Å": {"F152–P151": 2.86, "Al131–F152": 1.69, "O141–P151": 1.56}, "bonded_neighbours_Å": {"Al131": "F152 1.69, O146 1.84, O126 1.90, O121 1.94, O141 2.01, O101 2.17", "O141": "P151 1.56, Al131 2.01, Al136 2.10, Al111 2.25", "P151": "O141 1.56, F153 1.68, F154 1.69", "F152": "Al131 1.69"}, "bader_charges_e": {"Al131": 2.52, "O141": -1.59, "P151": 2.33, "F152": -0.86, "sum over the atoms from the gas": -0.19}, "gap_eV": {"r²SCAN+rVV10": 4.11, "HSE06-D3(BJ)": 5.38}, "dipole_e_Å": -0.13, "other_bonds_since_the_reactants": "Al134–F153 and Al136–F154 formed"}]}, "structures": {"about": "Positions in Å of the reacting groups and the atoms that hold them, with the vacuum along +z. The minima and saddles are r²SCAN+rVV10's. The slab is periodic in its plane, so two bonded atoms may be printed a cell apart.", "the path's start": "O101 2.40 0.97 12.93; Al111 1.25 2.39 13.23; O121 4.73 1.77 14.07; O126 3.98 -0.75 14.06; Al131 3.20 0.83 14.72; Al134 -1.09 3.24 14.60; Al136 2.39 4.42 14.75; O141 2.36 2.45 15.26; O146 1.72 -0.21 14.97; P151 2.76 2.57 16.82; F152 3.60 0.92 16.52; F153 1.45 1.95 17.45; F154 1.87 4.49 16.44", "the saddle": "O101 2.40 0.96 12.93; Al111 1.26 2.36 13.23; O121 4.73 1.77 14.07; O126 3.98 -0.75 14.06; Al131 3.23 0.81 14.82; Al134 -1.09 3.24 14.59; Al136 2.40 4.41 14.65; O141 2.35 2.46 15.27; O146 1.71 -0.20 14.98; P151 2.58 2.75 16.83; F152 3.68 0.82 16.51; F153 1.20 2.20 17.37; F154 1.88 4.43 16.45", "the path's end": "O101 2.39 0.95 12.92; Al111 1.25 2.34 13.21; O121 4.71 1.77 14.08; O126 3.97 -0.75 14.07; Al131 3.26 0.80 14.91; Al134 -1.06 3.23 14.68; Al136 2.42 4.42 14.57; O141 2.17 2.45 15.26; O146 1.70 -0.18 15.01; P151 1.64 2.74 16.71; F152 3.78 0.84 16.52; F153 -0.01 2.87 16.42; F154 1.83 4.40 16.51"}, "notes_on_the_results": {"doubts": ["The path starts from an adduct, with O141–P151 formed already. No saddle was located for that, and any adsorption energy may be an adduct's."]}, "run_times": ["search for the step's paths with the learned potential PET-MAD and D3(BJ) (154 atoms): 4,825 s on 16 vCPUs (AMD EPYC).", "starts for a second search with the learned potential PET-MAD and D3(BJ) (154 atoms): 606 s on 8 vCPUs (AMD EPYC).", "searches for saddles and their ends with a learned potential, and not DFT (154 atoms): 156 s on one shared H100.", "single points on a second search's paths with the learned potential PET-MAD and D3(BJ) (154 atoms): 176 s on 4 vCPUs (Intel Xeon).", "r²SCAN+rVV10 relaxation in VASP, with the learned potential PET-MAD choosing the steps, 7 runs (150 to 154 atoms): 253 to 768 s each on 32 vCPUs (AMD EPYC, Intel Xeon).", "r²SCAN+rVV10 single point in VASP, after a rough start in RPBE, 10 runs (150 to 154 atoms): 251 to 502 s each on 32 vCPUs (AMD EPYC, Intel Xeon).", "r²SCAN+rVV10 relaxation of a molecule in VASP, with the learned potential PET-MAD choosing the steps (4 atoms): 199 s on 8 vCPUs (Intel Xeon).", "r²SCAN+rVV10 single point of a molecule in VASP, after a rough start in RPBE (4 atoms): 167 s on 8 vCPUs (AMD EPYC).", "r²SCAN+rVV10 search for saddles and their ends in VASP, with the learned potential PET-MAD choosing the steps (154 atoms): 4,753 s on 32 vCPUs (Intel Xeon).", "rev-vdW-DF2 single point of a molecule in VASP, after a rough start in RPBE (4 atoms): 34 s on 8 vCPUs (AMD EPYC).", "RPBE single point of a molecule in VASP, after a rough start in RPBE (4 atoms): 20 s on 8 vCPUs (AMD EPYC).", "HSE06-D3(BJ) single point of a molecule in VASP, after a rough start in RPBE (4 atoms): 28 s on 8 vCPUs (AMD EPYC).", "rev-vdW-DF2 single point in VASP, after a rough start in RPBE, 4 runs (150 to 154 atoms): 195 to 297 s each on 16 vCPUs (AMD EPYC).", "RPBE single point in VASP, after a rough start in RPBE, 4 runs (150 to 154 atoms): 208 to 242 s each on 16 vCPUs (AMD EPYC, Intel Xeon).", "HSE06-D3(BJ) single point in VASP, after a rough start in RPBE, 4 runs (150 to 154 atoms): 417 to 1,068 s each on 32 vCPUs (AMD EPYC, Intel Xeon).", "r²SCAN+rVV10 force constants by finite differences in VASP, 4 runs (150 to 154 atoms): 4,650 to 6,715 s each on 32 vCPUs (AMD EPYC, Intel Xeon).", "r²SCAN+rVV10 force constants by finite differences in VASP (4 atoms): 601 s on 8 vCPUs (AMD EPYC)."]}